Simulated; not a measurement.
{"formula": "Ti3Ta3Sn2", "space_group": "R32", "property": "a calculation that gave no result", "of": {"calculation": "magnetocrystalline anisotropy", "settings": {"functional": "r2SCAN", "self-consistent": false}}, "method": {"name": "magnetocrystalline anisotropy, for the crystal as relaxed in r²SCAN", "program": "dft"}, "caution": "The crystal's structure or ground state is in some doubt; see the notes after the results.", "structure": {"cell": {"a": 7.398, "c": 9.222}, "sites": [["Ti", "9d", 0.7423, 0, 0], ["Ta", "9e", 0.2374, 0, 0.5], ["Sn", "6c", 0, 0, 0.2418]], "relaxed_in": "r²SCAN", "starting_structure": "a calculated one from the Open Quantum Materials Database"}, "ground_state": {"method": "r²SCAN", "program": "dft", "energy_above_hull_meV_per_atom": 64, "magnetic_order": "ferromagnetic"}, "notes_on_the_results": {"notes": ["The anisotropy is not settled, since the spins' response to spin–orbit coupling could not be solved.", "The remaining notes are on the crystal's structure and ground state.", "DFT often gives a metal weak moments that the real one lacks, so this one's may not be real."]}, "run_times": {"this_calculation": ["r²SCAN single point with force-theorem magnetic anisotropy, stopped by an error (8 atoms, 256 k-points, spin-polarised): 51 s on 16 vCPUs (Intel Xeon)."]}}